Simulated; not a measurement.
{"material": "amorphous SiO₂/largely crystalline HfO₂ with an oxide layer of 75% V and 25% Mg", "family": "dipole layers between amorphous silica and largely crystalline hafnia", "design": {"dopant": "Mg", "codopant": "V", "share": 75}, "added_cations_1e14_per_cm2": {"Mg": 1.81, "V": 5.44}, "method": "Learned potentials made this structure. NEP89 quenched the two films, and PET-MAD relaxed them, and then, with every mass set to 25 u, melted the middle of the stack at 5000 K, held it at 3200 K for 4.5 ps, cooled it to 1400 K in 9 ps and then to 100 K, and relaxed it. r²SCAN at 500 eV (PAW, Γ point, dipole correction) then relaxed it for up to 12 steps, towards 0.12 eV/Å. Atoms tagged 0 stayed where the potentials put them, and those tagged 2 moved as one body. The undoped stacks' and crystalline oxides' values were calculated beforehand in the DFT code, with the same PAW files. A threshold shift is the vacuum step of a blank, which is the same stack with a layer of HfO₂, less this stack's.", "check_against_measurements": "This method missed its check: for six elements, differences between mean shifts were 0.32 V off, where 0.25 was allowed and predicting no change gives 0.44. That supports a large change's direction, and not its size. The other quantities are unchecked. No measured shift was compared for V.", "limits": "There is no silicon channel, gate metal or fixed charge, and the layer was put at the interface by hand. The potentials have no explicit long-range electrostatics. PET-MAD's energies favour large dipoles more than r²SCAN's do, so it probably exaggerates differences between layers. The slab's free faces can set its gap. The melt's height is fixed by an assumed volume for each oxide, which the added thickness mostly repeats.", "note": "This is one small glass. Its step scatters from glass to glass by 0.6 to 1.2 V, depending on the layer, so only the mean of many is a prediction. A state's shares are as the DFT code divides it among the atoms, and another division would give other shares.", "zero_of_the_shifts": "The blank only adds HfO₂ to HfO₂, which should shift nothing, yet its vacuum step lies 0.26 ± 0.05 V from that of the stack with no layer, for an unknown cause. So the zero of these shifts is unsure by about that much, and those from the blank were mostly more negative than the measured ones. This layer's mean shift is negative from the blank and positive from the stack with no layer, so the calculation doesn't show which way it moves a threshold.", "threshold_shift_of_all_cells_V": {"mean": -0.154, "standard_error": 0.07, "cells": 122, "mean_from_the_stack_with_no_layer": 0.121}, "r2SCAN": {"vacuum_step_hafnia_less_silica_eV": -2.226, "slab_gap_eV": 1.301, "highest_filled_state_shares": {"O": 0.94, "Si": 0.04, "Hf": 0.0, "Mg": 0.01, "V": 0.0}, "lowest_empty_state_shares": {"O": 0.24, "Si": 0.0, "Hf": 0.02, "Mg": 0.0, "V": 0.73}, "threshold_shift_V": 0.725, "largest_force_left_eV_per_angstrom": 0.103, "dopants": {"Mg": {"effective_coordination_number": 4.71, "oxygen_bond_angstrom": 2.031, "share_of_its_oxygens_on_Si": 0.3, "share_of_its_oxygens_on_Hf": 0.7}, "V": {"effective_coordination_number": 3.92, "oxygen_bond_angstrom": 1.734, "share_of_its_oxygens_on_Si": 0.17, "share_of_its_oxygens_on_Hf": 0.61}}, "Si_O_Si_bridges": 43, "oxygens_on_one_Si": 10, "O_O_bonds": 0}, "structure_from_the_learned_potentials": {"cell_angstrom": [10.5, 10.5, 30.0], "elements": "O Si O O O O Si O O O Si O O O Si O O Si O Si O Si O O O Si O Si Si O Si Si O O O O Si O O O O O Si O O O O O Si Si Si Si O O O O O O O O Si O O Si Si Si O O Si O Si O O Hf O Hf Hf Hf Hf O Hf O Hf Hf O O Hf O Hf O Hf O Hf O O Hf O O O Hf O Hf O O O O O O O O O O Hf O O O O O O O O O O O Hf Hf Hf O Hf O O Hf O O O O Hf O Hf O Hf O O O O Mg O O O O V V V O O O V O O O O O V O O O V O Mg", "tags": "0101000010011010010001010111010000100011110111101101010110111110100100111122112212211212121122221111122122211221212221111222122111121211122221211111111111111111111111111", "positions_angstrom": [[2.121, 7.28, 5.485], [5.798, 8.299, 10.123], [10.264, 1.556, 8.22], [5.388, 2.988, 16.173], [2.691, 8.242, 7.974], [8.355, 8.876, 7.039], [4.831, 10.38, 6.368], [0.05, 10.174, 6.259], [8.787, 3.462, 12.05], [6.27, 8.581, 8.607], [0.687, 0.964, 6.996], [2.822, 8.575, 12.47], [1.284, 2.362, 10.223], [10.127, 7.461, 5.856], [2.921, 7.621, 11.115], [0.096, 8.623, 8.272], [5.405, 4.219, 6.635], [6.134, 5.378, 10.22], [1.073, 3.748, 7.825], [0.381, 2.865, 8.979], [3.674, 9.359, 5.79], [8.844, 4.379, 10.781], [3.021, 3.514, 5.962], [4.193, 8.197, 10.3], [0.8, 4.905, 5.501], [5.956, 10.298, 14.855], [0.548, 1.467, 17.781], [4.23, 1.902, 15.786], [0.868, 6.426, 6.069], [6.353, 9.469, 11.103], [1.425, 3.586, 6.249], [3.498, 0.993, 8.591], [4.831, 1.484, 5.894], [4.603, 10.494, 7.961], [7.84, 7.896, 12.653], [6.742, 6.724, 6.878], [9.913, 8.779, 6.809], [4.023, 2.496, 8.193], [3.216, 0.736, 10.173], [3.578, 4.084, 13.253], [10.209, 9.984, 13.905], [10.385, 8.027, 12.316], [6.857, 8.356, 7.121], [5.25, 4.646, 11.343], [2.131, 9.94, 14.818], [9.822, 3.883, 9.6], [6.454, 6.912, 10.635], [1.055, 6.288, 7.687], [4.2, 5.26, 12.398], [9.149, 6.949, 12.461], [1.317, 7.613, 8.577], [10.303, 9.666, 12.284], [0.813, 2.128, 5.846], [9.264, 5.94, 11.219], [2.126, 0.716, 7.739], [2.974, 7.387, 15.015], [2.458, 1.824, 12.557], [6.137, 9.443, 6.125], [7.449, 4.532, 9.96], [1.604, 7.579, 10.162], [1.973, 1.228, 11.147], [0.984, 3.763, 13.721], [8.442, 2.436, 17.608], [5.452, 5.758, 7.248], [7.472, 9.43, 12.263], [3.242, 7.932, 6.457], [4.287, 6.706, 6.641], [3.077, 6.092, 11.578], [4.372, 2.923, 6.65], [5.309, 5.519, 8.855], [2.386, 3.061, 13.662], [8.847, 10.112, 11.728], [4.431, 9.604, 20.674], [5.086, 6.811, 15.234], [2.608, 3.437, 22.494], [4.358, 4.852, 22.98], [7.064, 3.782, 16.672], [9.591, 3.385, 20.436], [4.358, 10.099, 22.993], [6.112, 5.964, 22.7], [6.27, 8.601, 20.431], [9.606, 3.434, 22.498], [0.858, 4.849, 22.98], [4.388, 5.692, 18.854], [8.116, 5.655, 17.045], [2.607, 0.712, 22.697], [9.558, 8.768, 20.376], [4.356, 8.725, 24.465], [1.18, 5.89, 19.292], [7.854, 3.476, 24.453], [4.514, 0.434, 18.914], [6.415, 4.374, 18.646], [9.608, 2.183, 24.082], [2.607, 8.685, 22.51], [4.354, 3.48, 24.451], [0.859, 10.097, 22.993], [0.949, 6.567, 17.399], [4.62, 5.93, 16.914], [1.004, 4.555, 20.906], [7.893, 5.982, 19.199], [2.913, 2.533, 15.129], [7.86, 4.849, 22.983], [0.857, 6.283, 24.511], [7.806, 9.852, 20.907], [4.358, 1.04, 24.51], [6.105, 3.439, 22.496], [6.105, 8.687, 22.51], [8.071, 2.158, 20.364], [9.577, 7.471, 15.663], [0.858, 1.039, 24.512], [0.86, 3.478, 24.451], [0.707, 9.978, 20.883], [2.608, 7.43, 24.089], [0.709, 9.26, 16.838], [7.863, 6.283, 24.514], [9.608, 0.706, 22.702], [6.11, 0.712, 22.7], [7.784, 4.624, 20.828], [9.707, 4.97, 19.175], [4.253, 1.966, 20.238], [3.023, 6.97, 19.461], [9.609, 5.962, 22.696], [9.606, 8.683, 22.509], [4.358, 6.284, 24.509], [6.273, 3.058, 20.27], [7.856, 10.097, 22.995], [6.108, 2.187, 24.081], [6.206, 9.681, 18.711], [2.709, 3.254, 20.437], [9.162, 7.765, 18.413], [6.186, 1.673, 18.692], [2.609, 2.188, 24.079], [8.038, 7.356, 20.633], [2.606, 5.964, 22.695], [2.662, 4.411, 18.826], [0.304, 3.88, 16.908], [7.7, 0.468, 17.945], [7.858, 1.038, 24.515], [9.609, 7.43, 24.089], [0.858, 8.725, 24.465], [6.11, 7.432, 24.091], [4.448, 4.521, 20.744], [7.853, 8.724, 24.467], [8.725, 3.372, 15.364], [3.914, 1.027, 17.118], [9.63, 3.967, 13.631], [4.922, 8.954, 14.801], [0.638, 7.468, 20.311], [9.003, 5.963, 13.806], [4.93, 6.318, 13.375], [10.347, 7.801, 17.091], [9.962, 2.638, 16.46], [8.023, 6.345, 15.385], [4.895, 0.979, 14.606], [9.558, 10.361, 18.976], [6.694, 0.036, 16.262], [0.125, 10.477, 15.492], [9.183, 0.177, 16.304], [0.857, 2.115, 20.202], [0.954, 10.473, 11.495], [6.699, 5.221, 15.099], [0.463, 1.638, 15.277], [3.139, 8.819, 14.195], [6.998, 7.647, 15.501], [5.949, 6.89, 19.353], [2.364, 10.395, 19.054], [0.78, 0.602, 19.18], [6.948, 10.165, 13.601], [2.418, 8.663, 20.47]]}, "structure_after_r2SCAN": {"cell_angstrom": [10.5, 10.5, 30.0], "elements": "O Si O O O O Si O O O Si O O O Si O O Si O Si O Si O O O Si O Si Si O Si Si O O O O Si O O O O O Si O O O O O Si Si Si Si O O O O O O O O Si O O Si Si Si O O Si O Si O O Hf O Hf Hf Hf Hf O Hf O Hf Hf O O Hf O Hf O Hf O Hf O O Hf O O O Hf O Hf O O O O O O O O O O Hf O O O O O O O O O O O Hf Hf Hf O Hf O O Hf O O O O Hf O Hf O Hf O O O O Mg O O O O V V V O O O V O O O O O V O O O V O Mg", "tags": "0101000010011010010001010111010000100011110111101101010110111110100100111122112212211212121122221111122122211221212221111222122111121211122221211111111111111111111111111", "positions_angstrom": [[2.121, 7.28, 5.485], [5.834, 8.27, 10.118], [10.264, 1.556, 8.22], [5.64, 3.022, 16.1], [2.691, 8.242, 7.974], [8.355, 8.876, 7.039], [4.831, 10.38, 6.368], [0.05, 10.174, 6.259], [8.826, 3.496, 12.038], [6.27, 8.581, 8.607], [0.687, 0.964, 6.996], [2.923, 8.54, 12.452], [1.298, 2.368, 10.227], [10.127, 7.461, 5.856], [2.968, 7.584, 11.091], [0.096, 8.623, 8.272], [5.405, 4.219, 6.635], [6.165, 5.359, 10.191], [1.073, 3.748, 7.825], [0.381, 2.865, 8.979], [3.674, 9.359, 5.79], [8.869, 4.393, 10.753], [3.021, 3.514, 5.962], [4.233, 8.162, 10.279], [0.8, 4.905, 5.501], [6.17, 10.319, 14.795], [0.821, 1.502, 17.726], [4.477, 1.933, 15.738], [0.868, 6.426, 6.069], [6.407, 9.418, 11.118], [1.425, 3.586, 6.249], [3.498, 0.993, 8.591], [4.831, 1.484, 5.894], [4.603, 10.494, 7.961], [7.949, 7.885, 12.633], [6.742, 6.724, 6.878], [9.913, 8.779, 6.809], [4.023, 2.496, 8.193], [3.267, 0.756, 10.177], [3.651, 4.035, 13.199], [10.356, 10.025, 13.806], [10.499, 8.013, 12.28], [6.857, 8.356, 7.121], [5.3, 4.595, 11.303], [2.298, 9.922, 14.764], [9.844, 3.89, 9.591], [6.49, 6.883, 10.635], [1.055, 6.288, 7.687], [4.275, 5.216, 12.369], [9.259, 6.952, 12.41], [1.317, 7.613, 8.577], [10.406, 9.647, 12.203], [0.813, 2.128, 5.846], [9.317, 5.952, 11.167], [2.126, 0.716, 7.739], [3.2, 7.407, 14.992], [2.489, 1.788, 12.566], [6.137, 9.443, 6.125], [7.487, 4.534, 9.922], [1.636, 7.55, 10.163], [2.021, 1.238, 11.129], [1.092, 3.715, 13.808], [8.724, 2.435, 17.524], [5.452, 5.758, 7.248], [7.588, 9.418, 12.207], [3.242, 7.932, 6.457], [4.287, 6.706, 6.641], [3.14, 6.067, 11.587], [4.372, 2.923, 6.65], [5.309, 5.519, 8.855], [2.494, 3.016, 13.678], [8.956, 10.059, 11.609], [4.78, 9.63, 20.618], [5.316, 6.827, 15.163], [2.97, 3.459, 22.425], [4.721, 4.873, 22.911], [7.333, 3.792, 16.599], [9.947, 3.41, 20.367], [4.72, 10.12, 22.924], [6.475, 5.985, 22.63], [6.623, 8.621, 20.368], [9.969, 3.455, 22.429], [1.22, 4.87, 22.911], [4.733, 5.71, 18.809], [8.398, 5.658, 16.974], [2.97, 0.733, 22.628], [9.905, 8.794, 20.306], [4.719, 8.746, 24.396], [1.53, 5.913, 19.196], [8.216, 3.497, 24.384], [4.854, 0.46, 18.858], [6.729, 4.387, 18.584], [9.971, 2.204, 24.013], [2.97, 8.707, 22.441], [4.717, 3.501, 24.382], [1.221, 10.118, 22.924], [1.244, 6.571, 17.31], [4.929, 6.005, 16.879], [1.362, 4.599, 20.833], [8.23, 6.001, 19.14], [3.122, 2.527, 15.122], [8.222, 4.871, 22.914], [1.22, 6.305, 24.442], [8.153, 9.876, 20.839], [4.721, 1.062, 24.441], [6.468, 3.46, 22.427], [6.468, 8.708, 22.441], [8.423, 2.199, 20.302], [9.808, 7.52, 15.608], [1.221, 1.06, 24.443], [1.223, 3.499, 24.382], [1.056, 10.012, 20.81], [2.971, 7.452, 24.02], [0.98, 9.278, 16.803], [8.226, 6.304, 24.444], [9.97, 0.728, 22.633], [6.472, 0.733, 22.63], [8.136, 4.65, 20.762], [10.052, 4.99, 19.103], [4.594, 1.996, 20.178], [3.371, 6.999, 19.392], [9.972, 5.983, 22.626], [9.969, 8.704, 22.439], [4.72, 6.306, 24.44], [6.619, 3.076, 20.209], [8.219, 10.118, 22.926], [6.471, 2.208, 24.011], [6.54, 9.682, 18.641], [3.052, 3.277, 20.373], [9.451, 7.788, 18.338], [6.522, 1.682, 18.645], [2.971, 2.209, 24.01], [8.393, 7.377, 20.57], [2.969, 5.985, 22.626], [3.011, 4.435, 18.76], [0.553, 3.877, 16.812], [8.011, 0.462, 17.857], [8.221, 1.059, 24.446], [9.972, 7.451, 24.02], [1.221, 8.746, 24.396], [6.472, 7.454, 24.022], [4.791, 4.544, 20.69], [8.216, 8.745, 24.398], [8.944, 3.342, 15.288], [4.223, 1.061, 17.085], [9.764, 3.984, 13.567], [5.142, 8.962, 14.696], [0.989, 7.505, 20.199], [9.203, 5.982, 13.769], [5.06, 6.234, 13.353], [10.632, 7.804, 17.021], [10.22, 2.632, 16.354], [8.25, 6.384, 15.332], [5.098, 0.991, 14.554], [9.883, 10.381, 18.925], [6.918, 0.054, 16.196], [0.354, 10.427, 15.402], [9.424, 0.147, 16.249], [1.209, 2.146, 20.135], [1.049, 10.44, 11.414], [6.933, 5.25, 15.045], [0.74, 1.568, 15.236], [3.33, 8.819, 14.143], [7.225, 7.686, 15.451], [6.29, 6.899, 19.327], [2.697, 10.428, 18.978], [1.111, 0.627, 19.102], [7.164, 10.211, 13.543], [2.762, 8.692, 20.397]]}, "run_times": ["melt and quench of 2 cells with the learned potential PET-MAD, 64 runs (169 atoms): 4,422 to 5,879 s each on 4 vCPUs (AMD EPYC).", "r²SCAN relaxation, 128 runs (169 atoms): 109 to 1,428 s each on 16 vCPUs (AMD EPYC, Intel Xeon).", "HSE06 single point, 4 runs (169 atoms): 686 to 1,022 s each on 16 vCPUs (AMD EPYC)."]}